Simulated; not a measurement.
{"formula": "SrCO3", "space_group": "R-3c", "property": "effective masses", "method": {"name": "r²SCAN without spin–orbit coupling or phonons, as the bare bands' conductivity masses, averaged over each edge's carriers at 300 K", "program": "The DFT code and BoltzTraP2 26.3.1", "known_error": "We have no test on bands as narrow as its holes', whose masses depend strongly on the functional, and whose real carriers often hop as small polarons, while in our tests the electrons' masses of 12 semiconductors were 8% off HSE06's."}, "notes": ["A carrier's mass is the harmonic mean over directions.", "The distance to the next band is the least at one k-point, among the states within 0.1 eV of the edge.", "Coordinates of k are in the reciprocal axes of the conventional cell.", "The remaining notes are on the crystal's structure and ground state.", "The gap in r²SCAN is typically 20 to 30% too narrow, by our tests."], "structure": {"cell": {"a": 5.205, "c": 18.419}, "sites": [["Sr", "6b", 0, 0, 0], ["C", "6a", 0, 0, 0.25], ["O", "18e", 0.2473, 0, 0.25]], "relaxed_in": "r²SCAN", "starting_structure": "a calculated one from the Materials Project"}, "values": {"electron_mass_mₑ": 0.72, "electron_masses_by_direction_mₑ": {"in the ab plane": 0.57, "along c": 1.6}, "electron_density_of_states_mass_mₑ": 0.76, "effective_density_of_conduction_states_at_300_K_per_cm3": 1.7e+19, "conduction_bottom_at": "Γ", "distance_to_the_next_conduction_band_eV": 0.66, "hole_mass_mₑ": 3.5, "hole_masses_by_direction_mₑ": {"in the ab plane": 2.9, "along c": 6.4}, "hole_density_of_states_mass_mₑ": 7.8, "effective_density_of_valence_states_at_300_K_per_cm3": 5.5e+20, "valence_top_at": "zone-boundary point k = (0, 0.5, 1)", "distance_to_the_next_valence_band_eV": 0.06}, "ground_state": {"method": "r²SCAN", "program": "dft", "energy_above_hull_meV_per_atom": 53, "magnetic_order": "none"}, "notes_on_the_results": {"notes": ["The remaining notes are on the crystal's structure and ground state.", "The crystal lies 53 meV per atom above another structure of this formula, a measured one (COD 9008198) in space group Pnma."]}, "run_times": {"this_property": ["r²SCAN single point with band energies (10 atoms, 108 k-points, bands at 49 k-points): 11 s on 4 vCPUs (Intel Xeon).", "r²SCAN single point with band energies, 4 runs (10 atoms, 108 k-points): from 6 s (bands at 181 k-points) to 14 s (bands at 288 k-points) on 16 vCPUs (Intel Xeon), summing to 36 s.", "BoltzTraP2, band interpolation and Boltzmann transport (10 atoms, 4 bands, 478 irreducible k-points): 9 s on 4 vCPUs (AMD EPYC).", "Together these used 11 vCPU-minutes."]}}